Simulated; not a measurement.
{"material": "amorphous Si₀.₇Ti₀.₃O₂ on GaN", "family": "amorphous insulators on GaN and silicon carbide", "design": {"channel": "GaN", "host": "Si", "guest": "Ti", "share": 0.3, "nitrogen": 0}, "what": "one periodic stack of amorphous Si₀.₇Ti₀.₃O₂ and GaN(0001), with two interfaces", "formula": "Ga120Ti12H18N120O89Si28", "method": "Quenched from the melt with the learned potential PET-MAD, and partly relaxed in r²SCAN with the channel's inner planes held. The barriers use this stack's line-up, HSE06 edges for the channel, and dielectric-dependent PBE0 edges for the vibrating glass. The channel is two mirrored halves, whose backs are capped with hydrogen and face each other across a gap.", "check_against_measurements": {"summary": "Barriers for holes were compared with 18 photoemission values from three groups, mostly of simple oxides on GaN. A change of insulator within one group's values was 0.63 eV off, against 1.03 eV for predicting no change, but among the metal oxides alone it was hardly better than predicting no change. Barriers for electrons failed the same check (1.6 eV off, no better than no change), and oxynitrides, the interface's own dipole and the other properties are unchecked.", "properties": {"barrier for holes": {"bar": "missed, with an error in a change of 0.63 eV, where 0.5 was allowed and predicting no change gives 1.03", "least_change_taken_as_resolved": "0.65 eV"}}, "failed": {"barrier for electrons": "an error in a change of 1.63 eV, against a bar of 0.50 and 1.60 for predicting no change"}}, "known_limit": "Against 12 measured cases on GaN and SiC, ten of this method's conduction edges were within about 0.8 eV, as often high as low. MgO's was about 3 eV too low, and that of an oxide of Al and Ti 1.5 eV too high. So a change in the barrier for electrons between insulators was no better than predicting none.", "caveats": ["By our own rule, a cell is partly crystallised if its cations' strongest Bragg peak is over half a perfect crystal's. Glassy ones have 0.15 to 0.4 of it, and some lie between.", "The hybrid's gaps of these glasses can miss those of real films by about 2 eV either way. Silica's is 9.9 eV against a measured 8.9 (Afanas'ev and Stesmans, 2000), and MgO's barriers on GaN are 2.3 eV for holes and 0.1 for electrons, against a measured 1.2 and 2.8 (Supardan and colleagues, 2019)."], "against_photoemission": "This very pair wasn't compared. In the check's SiO₂ on GaN, the barrier for holes is within 0.1 eV of the median of 2 series of measurements (whose values span 1.2 eV). This design may miss by another amount.", "quench_ps": 13.8, "partly_crystallised": false, "strongest_bragg_peak_of_the_cations": 0.226, "barriers_ev": {"electrons": 1.856, "holes": 2.201}, "r2scan_gap_at_one_k_point_ev": 2.295, "largest_force_left_ev_angstrom": 0.091, "structure_from_learned_potential": {"lattice_angstrom": [[9.567, 5.524, 0.0], [-9.567, 5.524, 0.0], [0.0, 0.0, 47.704]], "sites_fractional": [["Ga", 0.9992, 0.5012, 0.5855], ["Ga", 0.1656, 0.8434, 0.5902], ["Ga", 0.0016, 0.0081, 0.5873], ["Ga", 0.1629, 0.3434, 0.5889], ["Ga", 0.3448, 0.6778, 0.5905], ["Ga", 0.3317, 0.176, 0.5866], ["Ga", 0.5008, 0.5016, 0.5886], ["Ga", 0.6702, 0.8387, 0.5924], ["Ga", 0.4947, 0.0028, 0.586], ["Ga", 0.6657, 0.3355, 0.5855], ["Ga", 0.8281, 0.6666, 0.5856], ["Ga", 0.8095, 0.1463, 0.5875], ["N", 0.1699, 0.6735, 0.5776], ["N", 0.3279, 0.0055, 0.5743], ["N", 0.1662, 0.178, 0.5744], ["N", 0.3349, 0.5061, 0.5757], ["N", 0.5021, 0.8381, 0.5733], ["N", 0.5008, 0.3366, 0.5735], ["N", 0.663, 0.6685, 0.5746], ["N", 0.8337, 0.9976, 0.5741], ["N", 0.6601, 0.1679, 0.5733], ["N", 0.8346, 0.5039, 0.5731], ["N", 0.9974, 0.8352, 0.5754], ["N", 0.9853, 0.3247, 0.5758], ["Ga", 0.1694, 0.6693, 0.5348], ["Ga", 0.3326, 0.0005, 0.5335], ["Ga", 0.1665, 0.1685, 0.5336], ["Ga", 0.3342, 0.5016, 0.5345], ["Ga", 0.5009, 0.8334, 0.5337], ["Ga", 0.4999, 0.3341, 0.5331], ["Ga", 0.6652, 0.6675, 0.534], ["Ga", 0.8323, 0.9984, 0.5337], ["Ga", 0.666, 0.1663, 0.5328], ["Ga", 0.8334, 0.5006, 0.5327], ["Ga", 0.0002, 0.8337, 0.534], ["Ga", 0.9979, 0.331, 0.5341], ["N", 0.0, 0.5, 0.5203], ["N", 0.1667, 0.8333, 0.5203], ["N", 0.0, 0.0, 0.5203], ["N", 0.1667, 0.3333, 0.5203], ["N", 0.3333, 0.6667, 0.5203], ["N", 0.3333, 0.1667, 0.5203], ["N", 0.5, 0.5, 0.5203], ["N", 0.6667, 0.8333, 0.5203], ["N", 0.5, 0.0, 0.5203], ["N", 0.6667, 0.3333, 0.5203], ["N", 0.8333, 0.6667, 0.5203], ["N", 0.8333, 0.1667, 0.5203], ["Ga", 0.0, 0.5, 0.4793], ["Ga", 0.1667, 0.8333, 0.4793], ["Ga", 0.0, 0.0, 0.4793], ["Ga", 0.1667, 0.3333, 0.4793], ["Ga", 0.3333, 0.6667, 0.4793], ["Ga", 0.3333, 0.1667, 0.4793], ["Ga", 0.5, 0.5, 0.4793], ["Ga", 0.6667, 0.8333, 0.4793], ["Ga", 0.5, 0.0, 0.4793], ["Ga", 0.6667, 0.3333, 0.4793], ["Ga", 0.8333, 0.6667, 0.4793], ["Ga", 0.8333, 0.1667, 0.4793], ["N", 0.1667, 0.6667, 0.4659], ["N", 0.3333, 1.0, 0.4659], ["N", 0.1667, 0.1667, 0.4659], ["N", 0.3333, 0.5, 0.4659], ["N", 0.5, 0.8333, 0.4659], ["N", 0.5, 0.3333, 0.4659], ["N", 0.6667, 0.6667, 0.4659], ["N", 0.8333, 1.0, 0.4659], ["N", 0.6667, 0.1667, 0.4659], ["N", 0.8333, 0.5, 0.4659], ["N", 0.0, 0.8333, 0.4659], ["N", 1.0, 0.3333, 0.4659], ["Ga", 0.1667, 0.6667, 0.4248], ["Ga", 0.3333, 1.0, 0.4248], ["Ga", 0.1667, 0.1667, 0.4248], ["Ga", 0.3333, 0.5, 0.4248], ["Ga", 0.5, 0.8333, 0.4248], ["Ga", 0.5, 0.3333, 0.4248], ["Ga", 0.6667, 0.6667, 0.4248], ["Ga", 0.8333, 1.0, 0.4248], ["Ga", 0.6667, 0.1667, 0.4248], ["Ga", 0.8333, 0.5, 0.4248], ["Ga", 0.0, 0.8333, 0.4248], ["Ga", 1.0, 0.3333, 0.4248], ["N", 0.0, 0.5, 0.4114], ["N", 0.1667, 0.8333, 0.4114], ["N", 0.0, 0.0, 0.4114], ["N", 0.1667, 0.3333, 0.4114], ["N", 0.3333, 0.6667, 0.4114], ["N", 0.3333, 0.1667, 0.4114], ["N", 0.5, 0.5, 0.4114], ["N", 0.6667, 0.8333, 0.4114], ["N", 0.5, 0.0, 0.4114], ["N", 0.6667, 0.3333, 0.4114], ["N", 0.8333, 0.6667, 0.4114], ["N", 0.8333, 0.1667, 0.4114], ["Ga", 0.0, 0.5, 0.3704], ["Ga", 0.1667, 0.8333, 0.3704], ["Ga", 0.0, 0.0, 0.3704], ["Ga", 0.1667, 0.3333, 0.3704], ["Ga", 0.3333, 0.6667, 0.3704], ["Ga", 0.3333, 0.1667, 0.3704], ["Ga", 0.5, 0.5, 0.3704], ["Ga", 0.6667, 0.8333, 0.3704], ["Ga", 0.5, 0.0, 0.3704], ["Ga", 0.6667, 0.3333, 0.3704], ["Ga", 0.8333, 0.6667, 0.3704], ["Ga", 0.8333, 0.1667, 0.3704], ["N", 0.1667, 0.6667, 0.357], ["N", 0.3333, 1.0, 0.357], ["N", 0.1667, 0.1667, 0.357], ["N", 0.3333, 0.5, 0.357], ["N", 0.5, 0.8333, 0.357], ["N", 0.5, 0.3333, 0.357], ["N", 0.6667, 0.6667, 0.357], ["N", 0.8333, 1.0, 0.357], ["N", 0.6667, 0.1667, 0.357], ["N", 0.8333, 0.5, 0.357], ["N", 0.0, 0.8333, 0.357], ["N", 1.0, 0.3333, 0.357], ["H", 0.3333, 1.0, 0.3356], ["H", 0.1667, 0.1667, 0.3356], ["H", 0.3333, 0.5, 0.3356], ["H", 0.5, 0.8333, 0.3356], ["H", 0.6667, 0.6667, 0.3356], ["H", 0.6667, 0.1667, 0.3356], ["H", 0.8333, 0.5, 0.3356], ["H", 0.0, 0.8333, 0.3356], ["H", 1.0, 0.3333, 0.3356], ["Ga", 0.0071, 0.504, 0.998], ["Ga", 0.1628, 0.8311, 0.0011], ["Ga", 0.998, 0.9949, 0.0003], ["Ga", 0.166, 0.3224, 0.9969], ["Ga", 0.3358, 0.6741, 0.0012], ["Ga", 0.3455, 0.162, 0.0027], ["Ga", 0.4975, 0.4977, 0.9999], ["Ga", 0.674, 0.85, 0.997], ["Ga", 0.4976, 0.005, 0.0017], ["Ga", 0.6689, 0.3322, 0.0057], ["Ga", 0.831, 0.6686, 0.9949], ["Ga", 0.8368, 0.1732, 0.0001], ["N", 0.1658, 0.6681, 0.0146], ["N", 0.3287, 0.9922, 0.0161], ["N", 0.1732, 0.1603, 0.0126], ["N", 0.3296, 0.4976, 0.0119], ["N", 0.5042, 0.84, 0.0134], ["N", 0.5038, 0.3343, 0.0153], ["N", 0.6647, 0.672, 0.0099], ["N", 0.8378, 0.009, 0.014], ["N", 0.6684, 0.1663, 0.0149], ["N", 0.8365, 0.5018, 0.0115], ["N", 0.993, 0.8252, 0.0137], ["N", 0.0068, 0.3364, 0.0121], ["Ga", 0.1664, 0.667, 0.0546], ["Ga", 0.3322, 0.9982, 0.0559], ["Ga", 0.1667, 0.1657, 0.0541], ["Ga", 0.3319, 0.4991, 0.0535], ["Ga", 0.5011, 0.8341, 0.0542], ["Ga", 0.4999, 0.3337, 0.0559], ["Ga", 0.6676, 0.6685, 0.0527], ["Ga", 0.8334, 0.0009, 0.0543], ["Ga", 0.6673, 0.1655, 0.0556], ["Ga", 0.8363, 0.5029, 0.0538], ["Ga", 0.9987, 0.8317, 0.0541], ["Ga", 0.0016, 0.3343, 0.0534], ["N", 0.0, 0.5, 0.0679], ["N", 0.1667, 0.8333, 0.0679], ["N", 0.0, 0.0, 0.0679], ["N", 0.1667, 0.3333, 0.0679], ["N", 0.3333, 0.6667, 0.0679], ["N", 0.3333, 0.1667, 0.0679], ["N", 0.5, 0.5, 0.0679], ["N", 0.6667, 0.8333, 0.0679], ["N", 0.5, 0.0, 0.0679], ["N", 0.6667, 0.3333, 0.0679], ["N", 0.8333, 0.6667, 0.0679], ["N", 0.8333, 0.1667, 0.0679], ["Ga", 0.0, 0.5, 0.1089], ["Ga", 0.1667, 0.8333, 0.1089], ["Ga", 0.0, 0.0, 0.1089], ["Ga", 0.1667, 0.3333, 0.1089], ["Ga", 0.3333, 0.6667, 0.1089], ["Ga", 0.3333, 0.1667, 0.1089], ["Ga", 0.5, 0.5, 0.1089], ["Ga", 0.6667, 0.8333, 0.1089], ["Ga", 0.5, 0.0, 0.1089], ["Ga", 0.6667, 0.3333, 0.1089], ["Ga", 0.8333, 0.6667, 0.1089], ["Ga", 0.8333, 0.1667, 0.1089], ["N", 0.1667, 0.6667, 0.1223], ["N", 0.3333, 1.0, 0.1223], ["N", 0.1667, 0.1667, 0.1223], ["N", 0.3333, 0.5, 0.1223], ["N", 0.5, 0.8333, 0.1223], ["N", 0.5, 0.3333, 0.1223], ["N", 0.6667, 0.6667, 0.1223], ["N", 0.8333, 1.0, 0.1223], ["N", 0.6667, 0.1667, 0.1223], ["N", 0.8333, 0.5, 0.1223], ["N", 0.0, 0.8333, 0.1223], ["N", 1.0, 0.3333, 0.1223], ["Ga", 0.1667, 0.6667, 0.1633], ["Ga", 0.3333, 1.0, 0.1633], ["Ga", 0.1667, 0.1667, 0.1633], ["Ga", 0.3333, 0.5, 0.1633], ["Ga", 0.5, 0.8333, 0.1633], ["Ga", 0.5, 0.3333, 0.1633], ["Ga", 0.6667, 0.6667, 0.1633], ["Ga", 0.8333, 1.0, 0.1633], ["Ga", 0.6667, 0.1667, 0.1633], ["Ga", 0.8333, 0.5, 0.1633], ["Ga", 0.0, 0.8333, 0.1633], ["Ga", 1.0, 0.3333, 0.1633], ["N", 0.0, 0.5, 0.1767], ["N", 0.1667, 0.8333, 0.1767], ["N", 0.0, 0.0, 0.1767], ["N", 0.1667, 0.3333, 0.1767], ["N", 0.3333, 0.6667, 0.1767], ["N", 0.3333, 0.1667, 0.1767], ["N", 0.5, 0.5, 0.1767], ["N", 0.6667, 0.8333, 0.1767], ["N", 0.5, 0.0, 0.1767], ["N", 0.6667, 0.3333, 0.1767], ["N", 0.8333, 0.6667, 0.1767], ["N", 0.8333, 0.1667, 0.1767], ["Ga", 0.0, 0.5, 0.2178], ["Ga", 0.1667, 0.8333, 0.2178], ["Ga", 0.0, 0.0, 0.2178], ["Ga", 0.1667, 0.3333, 0.2178], ["Ga", 0.3333, 0.6667, 0.2178], ["Ga", 0.3333, 0.1667, 0.2178], ["Ga", 0.5, 0.5, 0.2178], ["Ga", 0.6667, 0.8333, 0.2178], ["Ga", 0.5, 0.0, 0.2178], ["Ga", 0.6667, 0.3333, 0.2178], ["Ga", 0.8333, 0.6667, 0.2178], ["Ga", 0.8333, 0.1667, 0.2178], ["N", 0.1667, 0.6667, 0.2312], ["N", 0.3333, 1.0, 0.2312], ["N", 0.1667, 0.1667, 0.2312], ["N", 0.3333, 0.5, 0.2312], ["N", 0.5, 0.8333, 0.2312], ["N", 0.5, 0.3333, 0.2312], ["N", 0.6667, 0.6667, 0.2312], ["N", 0.8333, 1.0, 0.2312], ["N", 0.6667, 0.1667, 0.2312], ["N", 0.8333, 0.5, 0.2312], ["N", 0.0, 0.8333, 0.2312], ["N", 1.0, 0.3333, 0.2312], ["H", 0.3333, 1.0, 0.2526], ["H", 0.1667, 0.1667, 0.2526], ["H", 0.3333, 0.5, 0.2526], ["H", 0.5, 0.8333, 0.2526], ["H", 0.6667, 0.6667, 0.2526], ["H", 0.6667, 0.1667, 0.2526], ["H", 0.8333, 0.5, 0.2526], ["H", 0.0, 0.8333, 0.2526], ["H", 1.0, 0.3333, 0.2526], ["O", 0.2526, 0.9949, 0.8496], ["Ti", 0.3455, 0.0621, 0.6526], ["Si", 0.8199, 0.4745, 0.6374], ["O", 0.4213, 0.7486, 0.6257], ["Si", 0.7736, 0.7151, 0.6479], ["Si", 0.1709, 0.9274, 0.9331], ["O", 0.335, 0.3864, 0.6672], ["O", 0.1658, 0.0437, 0.7552], ["O", 0.1161, 0.4241, 0.8132], ["Si", 0.9127, 0.9334, 0.9352], ["Ti", 0.5506, 0.0077, 0.883], ["O", 0.2531, 0.916, 0.7965], ["O", 0.8039, 0.7899, 0.9201], ["O", 0.7021, 0.3367, 0.623], ["O", 0.4746, 0.1232, 0.9729], ["O", 0.4134, 0.8294, 0.7689], ["O", 0.1794, 0.0417, 0.6688], ["O", 0.516, 0.4747, 0.6261], ["O", 0.1162, 0.2181, 0.9623], ["Si", 0.2201, 0.7415, 0.8947], ["Si", 0.476, 0.1301, 0.9387], ["O", 0.1295, 0.8, 0.9113], ["Ti", 0.0473, 0.9189, 0.7794], ["Si", 0.9368, 0.2159, 0.6848], ["O", 0.4467, 0.4074, 0.9661], ["O", 0.0922, 0.6013, 0.7252], ["O", 0.1659, 0.4262, 0.6232], ["O", 0.3741, 0.8654, 0.8883], ["O", 0.4588, 0.9683, 0.8204], ["O", 0.6669, 0.3913, 0.8456], ["Ti", 0.9641, 0.6884, 0.8732], ["O", 0.7124, 0.0207, 0.7637], ["O", 0.9045, 0.9592, 0.775], ["O", 0.0717, 0.9901, 0.9253], ["Si", 0.7633, 0.6297, 0.9262], ["O", 0.6133, 0.7222, 0.7722], ["Si", 0.7849, 0.4818, 0.8225], ["O", 0.2339, 0.4642, 0.9486], ["O", 0.3282, 0.7177, 0.9644], ["O", 0.1202, 0.6697, 0.868], ["Si", 0.5269, 0.9079, 0.6354], ["O", 0.9296, 0.278, 0.6535], ["O", 0.9545, 0.3353, 0.7074], ["O", 0.4285, 0.1245, 0.7345], ["Si", 0.5147, 0.2633, 0.8508], ["O", 0.5566, 0.0547, 0.9257], ["O", 0.592, 0.8945, 0.8623], ["Si", 0.1038, 0.9947, 0.8491], ["O", 0.5456, 0.2926, 0.93], ["O", 0.9287, 0.8225, 0.6597], ["O", 0.6387, 0.4013, 0.7103], ["O", 0.8531, 0.9843, 0.8635], ["O", 0.8806, 0.0514, 0.9234], ["O", 0.1426, 0.8595, 0.7152], ["O", 0.8417, 0.5916, 0.9017], ["Ti", 0.613, 0.6258, 0.8032], ["Ti", 0.5768, 0.8494, 0.7551], ["O", 0.4202, 0.3104, 0.8683], ["Si", 0.3501, 0.0285, 0.8222], ["O", 0.0098, 0.7517, 0.7618], ["O", 0.7093, 0.7803, 0.6277], ["O", 0.6581, 0.9223, 0.9623], ["Si", 0.239, 0.3238, 0.6953], ["Si", 0.9509, 0.3178, 0.8183], ["O", 0.5313, 0.1433, 0.8671], ["O", 0.8145, 0.0582, 0.6894], ["O", 0.0137, 0.0321, 0.6249], ["Si", 0.7574, 0.5356, 0.6944], ["O", 0.3026, 0.6997, 0.8162], ["O", 0.0494, 0.5398, 0.9607], ["O", 0.6476, 0.1398, 0.7022], ["Si", 0.0597, 0.4314, 0.645], ["O", 0.5944, 0.5413, 0.92], ["Si", 0.3557, 0.8414, 0.7989], ["O", 0.8151, 0.6155, 0.6257], ["Si", 0.4224, 0.3447, 0.6461], ["Si", 0.1015, 0.4855, 0.706], ["O", 0.4851, 0.2607, 0.6644], ["Si", 0.7145, 0.8923, 0.8443], ["Ti", 0.7313, 0.0679, 0.939], ["O", 0.3323, 0.2054, 0.6251], ["O", 0.4383, 0.197, 0.8203], ["Ti", 0.2624, 0.3102, 0.8782], ["O", 0.1315, 0.1458, 0.8616], ["O", 0.0013, 0.8653, 0.8687], ["O", 0.4259, 0.5191, 0.8092], ["O", 0.8125, 0.2082, 0.9628], ["O", 0.5861, 0.8707, 0.7178], ["O", 0.6781, 0.7362, 0.8347], ["O", 0.451, 0.0014, 0.6267], ["Si", 0.484, 0.3974, 0.9343], ["O", 0.6692, 0.9928, 0.6156], ["O", 0.7944, 0.6066, 0.9582], ["Ti", 0.9158, 0.1491, 0.8814], ["O", 0.0967, 0.2788, 0.9045], ["O", 0.6945, 0.615, 0.6747], ["O", 0.2171, 0.6227, 0.9141], ["O", 0.5612, 0.9191, 0.6677], ["O", 0.3251, 0.3288, 0.9193], ["O", 0.2271, 0.4491, 0.7121], ["Ti", 0.2494, 0.0514, 0.7219], ["Si", 0.8281, 0.0408, 0.7872], ["O", 0.2816, 0.4619, 0.8614], ["O", 0.9316, 0.2572, 0.8504], ["O", 0.7366, 0.9731, 0.8152], ["O", 0.3872, 0.0297, 0.6858], ["O", 0.1631, 0.8814, 0.9647], ["O", 0.8992, 0.9063, 0.9684], ["O", 0.9223, 0.2045, 0.7939], ["O", 0.709, 0.5297, 0.7991], ["O", 0.8589, 0.3936, 0.8121], ["O", 0.1659, 0.9023, 0.6277], ["Si", 0.033, 0.7133, 0.7297], ["O", 0.3234, 0.0549, 0.9252], ["Ti", 0.2864, 0.5336, 0.8261], ["Si", 0.6489, 0.9964, 0.6953], ["Si", 0.1779, 0.313, 0.9348], ["O", 0.0588, 0.9745, 0.8168], ["O", 0.8276, 0.48, 0.6706], ["O", 0.0813, 0.2146, 0.6847], ["Ti", 0.5315, 0.2096, 0.7038], ["Si", 0.0642, 0.9513, 0.6454], ["O", 0.7516, 0.1248, 0.8944], ["Si", 0.2019, 0.5927, 0.9474], ["O", 0.9767, 0.5014, 0.6263], ["O", 0.2931, 0.2351, 0.7122], ["O", 0.8957, 0.6204, 0.839], ["O", 0.124, 0.5289, 0.6723], ["O", 0.8801, 0.6412, 0.7146]]}, "structure_after_r2scan": {"lattice_angstrom": [[9.567, 5.524, 0.0], [-9.567, 5.524, 0.0], [0.0, 0.0, 47.704]], "sites_fractional": [["Ga", 0.0002, 0.4998, 0.5857], ["Ga", 0.1658, 0.8409, 0.5901], ["Ga", 0.0027, 0.0064, 0.5872], ["Ga", 0.1636, 0.341, 0.5889], ["Ga", 0.3458, 0.6764, 0.5904], ["Ga", 0.333, 0.1741, 0.5869], ["Ga", 0.5013, 0.4997, 0.5893], ["Ga", 0.6721, 0.8376, 0.5929], ["Ga", 0.4951, 0.0008, 0.5864], ["Ga", 0.6665, 0.3336, 0.5858], ["Ga", 0.8288, 0.6651, 0.5859], ["Ga", 0.8118, 0.1462, 0.5876], ["N", 0.1706, 0.6717, 0.5775], ["N", 0.3286, 0.0039, 0.5745], ["N", 0.1679, 0.1765, 0.5746], ["N", 0.3356, 0.5046, 0.5759], ["N", 0.5033, 0.8374, 0.5734], ["N", 0.5018, 0.3355, 0.5738], ["N", 0.6634, 0.6665, 0.575], ["N", 0.8346, 0.9969, 0.5742], ["N", 0.6611, 0.166, 0.5736], ["N", 0.8354, 0.5024, 0.5734], ["N", 0.9977, 0.8334, 0.5752], ["N", 0.987, 0.3244, 0.5757], ["Ga", 0.1694, 0.669, 0.5348], ["Ga", 0.3328, 0.0005, 0.5337], ["Ga", 0.1669, 0.1685, 0.5338], ["Ga", 0.3345, 0.5015, 0.5346], ["Ga", 0.5012, 0.8334, 0.5338], ["Ga", 0.5, 0.3341, 0.5334], ["Ga", 0.6651, 0.6672, 0.5342], ["Ga", 0.8323, 0.9983, 0.5338], ["Ga", 0.666, 0.1661, 0.533], ["Ga", 0.8335, 0.5005, 0.5328], ["Ga", 0.0, 0.8334, 0.5339], ["Ga", 0.9981, 0.3309, 0.534], ["N", 0.0, 0.5, 0.5203], ["N", 0.1667, 0.8333, 0.5203], ["N", 0.0, 0.0, 0.5203], ["N", 0.1667, 0.3333, 0.5203], ["N", 0.3333, 0.6667, 0.5203], ["N", 0.3333, 0.1667, 0.5203], ["N", 0.5, 0.5, 0.5203], ["N", 0.6667, 0.8333, 0.5203], ["N", 0.5, 0.0, 0.5203], ["N", 0.6667, 0.3333, 0.5203], ["N", 0.8333, 0.6667, 0.5203], ["N", 0.8333, 0.1667, 0.5203], ["Ga", 0.0, 0.5, 0.4793], ["Ga", 0.1667, 0.8333, 0.4793], ["Ga", 0.0, 0.0, 0.4793], ["Ga", 0.1667, 0.3333, 0.4793], ["Ga", 0.3333, 0.6667, 0.4793], ["Ga", 0.3333, 0.1667, 0.4793], ["Ga", 0.5, 0.5, 0.4793], ["Ga", 0.6667, 0.8333, 0.4793], ["Ga", 0.5, 0.0, 0.4793], ["Ga", 0.6667, 0.3333, 0.4793], ["Ga", 0.8333, 0.6667, 0.4793], ["Ga", 0.8333, 0.1667, 0.4793], ["N", 0.1667, 0.6667, 0.4659], ["N", 0.3333, 1.0, 0.4659], ["N", 0.1667, 0.1667, 0.4659], ["N", 0.3333, 0.5, 0.4659], ["N", 0.5, 0.8333, 0.4659], ["N", 0.5, 0.3333, 0.4659], ["N", 0.6667, 0.6667, 0.4659], ["N", 0.8333, 1.0, 0.4659], ["N", 0.6667, 0.1667, 0.4659], ["N", 0.8333, 0.5, 0.4659], ["N", 0.0, 0.8333, 0.4659], ["N", 1.0, 0.3333, 0.4659], ["Ga", 0.1667, 0.6667, 0.4248], ["Ga", 0.3333, 1.0, 0.4248], ["Ga", 0.1667, 0.1667, 0.4248], ["Ga", 0.3333, 0.5, 0.4248], ["Ga", 0.5, 0.8333, 0.4248], ["Ga", 0.5, 0.3333, 0.4248], ["Ga", 0.6667, 0.6667, 0.4248], ["Ga", 0.8333, 1.0, 0.4248], ["Ga", 0.6667, 0.1667, 0.4248], ["Ga", 0.8333, 0.5, 0.4248], ["Ga", 0.0, 0.8333, 0.4248], ["Ga", 1.0, 0.3333, 0.4248], ["N", 0.0, 0.5, 0.4114], ["N", 0.1667, 0.8333, 0.4114], ["N", 0.0, 0.0, 0.4114], ["N", 0.1667, 0.3333, 0.4114], ["N", 0.3333, 0.6667, 0.4114], ["N", 0.3333, 0.1667, 0.4114], ["N", 0.5, 0.5, 0.4114], ["N", 0.6667, 0.8333, 0.4114], ["N", 0.5, 0.0, 0.4114], ["N", 0.6667, 0.3333, 0.4114], ["N", 0.8333, 0.6667, 0.4114], ["N", 0.8333, 0.1667, 0.4114], ["Ga", 0.0, 0.5, 0.3704], ["Ga", 0.1667, 0.8333, 0.3704], ["Ga", 0.0, 0.0, 0.3704], ["Ga", 0.1667, 0.3333, 0.3704], ["Ga", 0.3333, 0.6667, 0.3704], ["Ga", 0.3333, 0.1667, 0.3704], ["Ga", 0.5, 0.5, 0.3704], ["Ga", 0.6667, 0.8333, 0.3704], ["Ga", 0.5, 0.0, 0.3704], ["Ga", 0.6667, 0.3333, 0.3704], ["Ga", 0.8333, 0.6667, 0.3704], ["Ga", 0.8333, 0.1667, 0.3704], ["N", 0.1667, 0.6667, 0.357], ["N", 0.3333, 1.0, 0.357], ["N", 0.1667, 0.1667, 0.357], ["N", 0.3333, 0.5, 0.357], ["N", 0.5, 0.8333, 0.357], ["N", 0.5, 0.3333, 0.357], ["N", 0.6667, 0.6667, 0.357], ["N", 0.8333, 1.0, 0.357], ["N", 0.6667, 0.1667, 0.357], ["N", 0.8333, 0.5, 0.357], ["N", 0.0, 0.8333, 0.357], ["N", 1.0, 0.3333, 0.357], ["H", 0.3333, 1.0, 0.3356], ["H", 0.1667, 0.1667, 0.3356], ["H", 0.3333, 0.5, 0.3356], ["H", 0.5, 0.8333, 0.3356], ["H", 0.6667, 0.6667, 0.3356], ["H", 0.6667, 0.1667, 0.3356], ["H", 0.8333, 0.5, 0.3356], ["H", 0.0, 0.8333, 0.3356], ["H", 1.0, 0.3333, 0.3356], ["Ga", 0.0063, 0.504, 0.9984], ["Ga", 0.1642, 0.8317, 0.002], ["Ga", 0.9992, 0.9937, 0.9994], ["Ga", 0.1657, 0.3208, 0.9963], ["Ga", 0.3362, 0.6717, 0.0011], ["Ga", 0.3421, 0.1606, 0.0032], ["Ga", 0.4973, 0.4953, 0.0], ["Ga", 0.6725, 0.8459, 0.9972], ["Ga", 0.4982, 0.0057, 0.0017], ["Ga", 0.6687, 0.3314, 0.005], ["Ga", 0.831, 0.6679, 0.9947], ["Ga", 0.8368, 0.1708, 0.0], ["N", 0.1675, 0.6678, 0.0146], ["N", 0.3309, 0.9937, 0.0165], ["N", 0.1718, 0.1598, 0.0132], ["N", 0.3299, 0.4957, 0.012], ["N", 0.5038, 0.8395, 0.0132], ["N", 0.5035, 0.3322, 0.0152], ["N", 0.6644, 0.6696, 0.0101], ["N", 0.8378, 0.0062, 0.0135], ["N", 0.67, 0.1666, 0.0148], ["N", 0.8362, 0.5013, 0.0118], ["N", 0.9935, 0.8244, 0.0139], ["N", 0.0069, 0.3353, 0.0117], ["Ga", 0.1666, 0.667, 0.0547], ["Ga", 0.3326, 0.9985, 0.0561], ["Ga", 0.1664, 0.1656, 0.0542], ["Ga", 0.3318, 0.4987, 0.0534], ["Ga", 0.501, 0.8342, 0.0541], ["Ga", 0.5, 0.3336, 0.0558], ["Ga", 0.6675, 0.6682, 0.0527], ["Ga", 0.8336, 0.0007, 0.054], ["Ga", 0.6674, 0.1658, 0.0554], ["Ga", 0.8359, 0.5027, 0.0537], ["Ga", 0.9985, 0.8317, 0.0541], ["Ga", 0.0017, 0.3341, 0.0533], ["N", 0.0, 0.5, 0.0679], ["N", 0.1667, 0.8333, 0.0679], ["N", 0.0, 0.0, 0.0679], ["N", 0.1667, 0.3333, 0.0679], ["N", 0.3333, 0.6667, 0.0679], ["N", 0.3333, 0.1667, 0.0679], ["N", 0.5, 0.5, 0.0679], ["N", 0.6667, 0.8333, 0.0679], ["N", 0.5, 0.0, 0.0679], ["N", 0.6667, 0.3333, 0.0679], ["N", 0.8333, 0.6667, 0.0679], ["N", 0.8333, 0.1667, 0.0679], ["Ga", 0.0, 0.5, 0.1089], ["Ga", 0.1667, 0.8333, 0.1089], ["Ga", 0.0, 0.0, 0.1089], ["Ga", 0.1667, 0.3333, 0.1089], ["Ga", 0.3333, 0.6667, 0.1089], ["Ga", 0.3333, 0.1667, 0.1089], ["Ga", 0.5, 0.5, 0.1089], ["Ga", 0.6667, 0.8333, 0.1089], ["Ga", 0.5, 0.0, 0.1089], ["Ga", 0.6667, 0.3333, 0.1089], ["Ga", 0.8333, 0.6667, 0.1089], ["Ga", 0.8333, 0.1667, 0.1089], ["N", 0.1667, 0.6667, 0.1223], ["N", 0.3333, 1.0, 0.1223], ["N", 0.1667, 0.1667, 0.1223], ["N", 0.3333, 0.5, 0.1223], ["N", 0.5, 0.8333, 0.1223], ["N", 0.5, 0.3333, 0.1223], ["N", 0.6667, 0.6667, 0.1223], ["N", 0.8333, 1.0, 0.1223], ["N", 0.6667, 0.1667, 0.1223], ["N", 0.8333, 0.5, 0.1223], ["N", 0.0, 0.8333, 0.1223], ["N", 1.0, 0.3333, 0.1223], ["Ga", 0.1667, 0.6667, 0.1633], ["Ga", 0.3333, 1.0, 0.1633], ["Ga", 0.1667, 0.1667, 0.1633], ["Ga", 0.3333, 0.5, 0.1633], ["Ga", 0.5, 0.8333, 0.1633], ["Ga", 0.5, 0.3333, 0.1633], ["Ga", 0.6667, 0.6667, 0.1633], ["Ga", 0.8333, 1.0, 0.1633], ["Ga", 0.6667, 0.1667, 0.1633], ["Ga", 0.8333, 0.5, 0.1633], ["Ga", 0.0, 0.8333, 0.1633], ["Ga", 1.0, 0.3333, 0.1633], ["N", 0.0, 0.5, 0.1767], ["N", 0.1667, 0.8333, 0.1767], ["N", 0.0, 0.0, 0.1767], ["N", 0.1667, 0.3333, 0.1767], ["N", 0.3333, 0.6667, 0.1767], ["N", 0.3333, 0.1667, 0.1767], ["N", 0.5, 0.5, 0.1767], ["N", 0.6667, 0.8333, 0.1767], ["N", 0.5, 0.0, 0.1767], ["N", 0.6667, 0.3333, 0.1767], ["N", 0.8333, 0.6667, 0.1767], ["N", 0.8333, 0.1667, 0.1767], ["Ga", 0.0, 0.5, 0.2178], ["Ga", 0.1667, 0.8333, 0.2178], ["Ga", 0.0, 0.0, 0.2178], ["Ga", 0.1667, 0.3333, 0.2178], ["Ga", 0.3333, 0.6667, 0.2178], ["Ga", 0.3333, 0.1667, 0.2178], ["Ga", 0.5, 0.5, 0.2178], ["Ga", 0.6667, 0.8333, 0.2178], ["Ga", 0.5, 0.0, 0.2178], ["Ga", 0.6667, 0.3333, 0.2178], ["Ga", 0.8333, 0.6667, 0.2178], ["Ga", 0.8333, 0.1667, 0.2178], ["N", 0.1667, 0.6667, 0.2312], ["N", 0.3333, 1.0, 0.2312], ["N", 0.1667, 0.1667, 0.2312], ["N", 0.3333, 0.5, 0.2312], ["N", 0.5, 0.8333, 0.2312], ["N", 0.5, 0.3333, 0.2312], ["N", 0.6667, 0.6667, 0.2312], ["N", 0.8333, 1.0, 0.2312], ["N", 0.6667, 0.1667, 0.2312], ["N", 0.8333, 0.5, 0.2312], ["N", 0.0, 0.8333, 0.2312], ["N", 1.0, 0.3333, 0.2312], ["H", 0.3333, 1.0, 0.2526], ["H", 0.1667, 0.1667, 0.2526], ["H", 0.3333, 0.5, 0.2526], ["H", 0.5, 0.8333, 0.2526], ["H", 0.6667, 0.6667, 0.2526], ["H", 0.6667, 0.1667, 0.2526], ["H", 0.8333, 0.5, 0.2526], ["H", 0.0, 0.8333, 0.2526], ["H", 1.0, 0.3333, 0.2526], ["O", 0.2497, 0.9774, 0.8525], ["Ti", 0.3471, 0.0581, 0.6535], ["Si", 0.8223, 0.471, 0.6378], ["O", 0.42, 0.7448, 0.6258], ["Si", 0.7769, 0.7119, 0.6485], ["Si", 0.1758, 0.92, 0.9339], ["O", 0.3347, 0.3752, 0.6686], ["O", 0.1784, 0.0336, 0.7595], ["O", 0.1059, 0.4157, 0.8134], ["Si", 0.9132, 0.9184, 0.9349], ["Ti", 0.5473, 0.9895, 0.8826], ["O", 0.2511, 0.8959, 0.7996], ["O", 0.8047, 0.7755, 0.9198], ["O", 0.7022, 0.3347, 0.6234], ["O", 0.4799, 0.1185, 0.9722], ["O", 0.4199, 0.8228, 0.7715], ["O", 0.1817, 0.0373, 0.6682], ["O", 0.5141, 0.4704, 0.6269], ["O", 0.1139, 0.1947, 0.9627], ["Si", 0.2183, 0.7233, 0.8966], ["Si", 0.478, 0.1235, 0.9381], ["O", 0.1363, 0.7818, 0.9158], ["Ti", 0.0516, 0.9015, 0.7816], ["Si", 0.9346, 0.2049, 0.6852], ["O", 0.4454, 0.4056, 0.9661], ["O", 0.0952, 0.5918, 0.7256], ["O", 0.1638, 0.4129, 0.6241], ["O", 0.3728, 0.8466, 0.8901], ["O", 0.4592, 0.9566, 0.8234], ["O", 0.6585, 0.3807, 0.8467], ["Ti", 0.9542, 0.6601, 0.8726], ["O", 0.7185, 0.0031, 0.7636], ["O", 0.9097, 0.9411, 0.7761], ["O", 0.0712, 0.9742, 0.9245], ["Si", 0.7598, 0.6149, 0.9261], ["O", 0.6101, 0.7053, 0.7724], ["Si", 0.7749, 0.4584, 0.8224], ["O", 0.2045, 0.4362, 0.9525], ["O", 0.3265, 0.7013, 0.9638], ["O", 0.117, 0.6547, 0.87], ["Si", 0.5263, 0.9038, 0.6357], ["O", 0.9261, 0.2679, 0.6541], ["O", 0.9536, 0.3239, 0.708], ["O", 0.4399, 0.1252, 0.7362], ["Si", 0.5088, 0.2489, 0.8525], ["O", 0.5593, 0.0488, 0.9251], ["O", 0.5864, 0.8726, 0.8621], ["Si", 0.0988, 0.9723, 0.8516], ["O", 0.542, 0.2863, 0.93], ["O", 0.9312, 0.8207, 0.6603], ["O", 0.6443, 0.3989, 0.7111], ["O", 0.8474, 0.9578, 0.8635], ["O", 0.8797, 0.0354, 0.9232], ["O", 0.152, 0.8548, 0.7173], ["O", 0.8379, 0.5714, 0.9024], ["Ti", 0.6025, 0.6013, 0.8027], ["Ti", 0.5762, 0.835, 0.7555], ["O", 0.4128, 0.2928, 0.8704], ["Si", 0.3459, 0.0113, 0.8249], ["O", 0.0151, 0.7372, 0.763], ["O", 0.7106, 0.775, 0.6282], ["O", 0.6564, 0.9065, 0.9614], ["Si", 0.2358, 0.3105, 0.6961], ["Si", 0.944, 0.2971, 0.8188], ["O", 0.5299, 0.1314, 0.8686], ["O", 0.8128, 0.0465, 0.6901], ["O", 0.0155, 0.0275, 0.6248], ["Si", 0.7629, 0.5327, 0.6949], ["O", 0.3123, 0.6876, 0.8188], ["O", 0.0451, 0.5425, 0.9611], ["O", 0.6497, 0.1321, 0.7031], ["Si", 0.0575, 0.4205, 0.6454], ["O", 0.5911, 0.5328, 0.9194], ["Si", 0.36, 0.8288, 0.8016], ["O", 0.8196, 0.6133, 0.6263], ["Si", 0.4237, 0.3387, 0.6468], ["Si", 0.1012, 0.4738, 0.7065], ["O", 0.488, 0.2572, 0.6654], ["Si", 0.7079, 0.8682, 0.8443], ["Ti", 0.7292, 0.0527, 0.9386], ["O", 0.3363, 0.2002, 0.6257], ["O", 0.4297, 0.1799, 0.8224], ["Ti", 0.2537, 0.2926, 0.8792], ["O", 0.1216, 0.1216, 0.8643], ["O", 0.9975, 0.8393, 0.8706], ["O", 0.4154, 0.4922, 0.8087], ["O", 0.8127, 0.1928, 0.9622], ["O", 0.5811, 0.8601, 0.718], ["O", 0.6675, 0.7104, 0.8343], ["O", 0.452, 0.9987, 0.6272], ["Si", 0.4805, 0.391, 0.9344], ["O", 0.6696, 0.9876, 0.6163], ["O", 0.7852, 0.5926, 0.9587], ["Ti", 0.9117, 0.1244, 0.8812], ["O", 0.0898, 0.263, 0.9052], ["O", 0.6993, 0.6121, 0.6754], ["O", 0.2142, 0.5979, 0.9145], ["O", 0.5587, 0.9144, 0.6681], ["O", 0.3199, 0.3243, 0.9202], ["O", 0.225, 0.4359, 0.713], ["Ti", 0.2579, 0.0457, 0.7256], ["Si", 0.8302, 0.0204, 0.7878], ["O", 0.2713, 0.441, 0.8612], ["O", 0.9304, 0.2365, 0.8507], ["O", 0.7332, 0.9498, 0.815], ["O", 0.3889, 0.0293, 0.6873], ["O", 0.1735, 0.8943, 0.9665], ["O", 0.8997, 0.8933, 0.9682], ["O", 0.9242, 0.1835, 0.7952], ["O", 0.6998, 0.5061, 0.7988], ["O", 0.8394, 0.3596, 0.8132], ["O", 0.1642, 0.8931, 0.6277], ["Si", 0.0391, 0.7056, 0.7305], ["O", 0.3255, 0.0472, 0.9244], ["Ti", 0.28, 0.5129, 0.8259], ["Si", 0.6473, 0.9872, 0.6958], ["Si", 0.1676, 0.294, 0.9357], ["O", 0.0563, 0.9536, 0.8191], ["O", 0.8306, 0.4755, 0.671], ["O", 0.0791, 0.2035, 0.6849], ["Ti", 0.5369, 0.2063, 0.7047], ["Si", 0.0658, 0.9458, 0.645], ["O", 0.7465, 0.0998, 0.8935], ["Si", 0.1936, 0.578, 0.948], ["O", 0.9775, 0.4937, 0.6268], ["O", 0.2855, 0.2205, 0.7141], ["O", 0.8947, 0.5973, 0.8376], ["O", 0.1227, 0.5165, 0.6728], ["O", 0.8877, 0.639, 0.7148]]}, "definitions": "The barrier for holes is the channel's valence edge less the insulator's, and that for electrons is the insulator's conduction edge less the channel's. By our own rule, the glass's valence edge passes over one filled level for every 20 anions, which in oxides usually puts it 0.2 to 0.7 eV under the highest, and with nitrogen can put it further. Its conduction edge passes over up to as many empty levels that are spread over fewer than ten atoms.", "run_times": ["r²SCAN and HSE06 on the channel's crystal (4 atoms): 11 s on 16 vCPUs (Intel Xeon).", "melt, quench and vibrations of the glass with PET-MAD, 6 runs (111 atoms): 951 to 2,157 s each on 4 vCPUs (AMD EPYC, Intel Xeon).", "r²SCAN relaxation of the glass in the DFT code, 6 runs (111 atoms): 108 to 285 s each on 16 vCPUs (AMD EPYC).", "levels of the glass in the DFT code, once with HSE06 and twice with dielectric-dependent PBE0, 6 runs (111 atoms): 272 to 908 s each on 16 vCPUs (AMD EPYC, Intel Xeon).", "melt and quench of the insulator on the channel with PET-MAD, 10 runs (297 atoms): 1,196 to 1,668 s each on 16 vCPUs (AMD EPYC).", "r²SCAN relaxation of the stack in the DFT code, 10 runs (387 atoms): 305 to 554 s each on 16 vCPUs (AMD EPYC)."]}